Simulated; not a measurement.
{"step": "Hf(NH3)F3* → Hf(NH2)F3* + H*", "face": "HfN(100)", "about": "Part of a network of reactions for the thermal atomic layer deposition of HfN on itself. The slab was cut from the crystal at rev-vdW-DF2's lattice (a = 4.529 Å), and is 6.9 Å thick, with its lowest 50% of atoms held and Hf and N outermost. In rev-vdW-DF2 it had the lowest surface energy of 6 endings with the film's own formula, of 6 low-index faces that aren't polar, each in its smallest cell. In rev-vdW-DF2's tests of this slab with Cl, CO and an adatom, a finer k-mesh than the energies' moved an energy of adsorption by up to 0.02 eV (1.1%), a wider cell (where the site was the same) by 0.01 eV (0.6%), and more held layers by 0.07 eV (3.0%), where the percentages are of those energies' mean size. Its low work function can bring the program's warning of density in the vacuum, but 7.5 Å more vacuum moved the energies of NH₃, NH₂ and Br by at most 0.001 eV (0.1% of their binding). Vibrations are taken on a rigid slab, so by the reduced mass the stretch of a bond to one of its N, other than H's, can be a quarter or more too low.", "method": "Plane-wave PAW DFT in our DFT code. rev-vdW-DF2 made the structures and vibrations, from starts that learned potentials proposed, and r²SCAN+rVV10, optB88-vdW and RPBE are single points on those structures. optB88-vdW is close kin to rev-vdW-DF2, so their agreement shows little, and RPBE has no dispersion, so it binds large fragments too weakly. A star marks what is adsorbed. Each fragment is alone in its cell on a clean face, where a film that grows is crowded and rough. Energies are electronic, with no zero-point energy unless they say so. The slab is Hf40N40, with its lowest 40 atoms held, in a cell of 1.03 nm² by 25 Å, with a dipole correction. Its k-mesh is 2×2 shifted for structures and 3×3 for energies, which are extrapolated from a Gaussian smearing of 0.2 eV. Each energy had a search for lower electronic states. rev-vdW-DF2's also tested for a magnet, and the other methods have spin only where it found one. Wavenumbers are with the slab held still, so by the reduced mass the stretch of a bond to one of its atoms is too low, by up to about half where that atom is much the lighter. Reactants and products are each at their lowest found, and apart, from runs that aren't among those timed here. Atoms count as bonded within 1.22 times the sum of their covalent radii plus 0.1 Å, and hollows of different stacking aren't told apart.", "search": "The learned potential PET-MAD began 18 scans and 40 guesses with the bonds half made, and refined the lowest, which it also tried at 24 other places. Another learned potential climbed from 32 copies of the lowest tops. DFT tried 1 of the lowest paths, and a lower one may exist. Moves between sites and conformers are taken to be faster than the step. One calculator jumped between all these structures, which is the likely cause of any warning on its trajectory's energy.", "known_errors": ["Against 15 barriers of small molecules on Ru, Rh, Ir and NiAl, derived from measurements (three are those of functionals that match molecular beams, one of them RPBE), the mean absolute error was 0.41 eV (46% of the mean size) in rev-vdW-DF2, 0.50 (55%) in r²SCAN+rVV10, 0.35 (39%) in optB88-vdW and 0.16 (18%) in RPBE. On average rev-vdW-DF2 put the 7 from the gas 0.56 eV (77%) too low, the 5 splittings on the surface 0.29 eV (31%) too low and the 3 recombinations 0.28 eV (22%) too high. In rev-vdW-DF2, 29 differences between them of over 0.2 eV (0.87 on average) were 58% off, and 86% had the right sign. So rev-vdW-DF2 missed our pass mark (0.2 eV and 25%, with differences under 50% off and 85% right in sign). RPBE met it. Trends between faces are barely tested. No measured case had a halogen, a precursor or a large ligand, or was on Mo or a silicide.", "In all 26 whole reactions that were checked against tabulated enthalpies (of metal halides, carbonyls and RuO₄), all four methods put the way from the gaseous precursor to the film too far uphill, by a mean 1.6 to 1.9 eV a molecule (47% to 57% of the mean size). Their spread doesn't show this error, and how it's shared among the steps is unknown.", "A random 162 steps were searched again on PET-MAD alone, about three times as hard and from another seed. In rev-vdW-DF2 its top was over 0.1 eV lower (about 14% of a typical barrier) in 24, and that much higher in 11. Only 10 of the lower ones were converged saddles that lead to the products, and those were at most 0.5 eV lower.", "As a test of the program alone, VASP made r²SCAN+rVV10 single points on the same structures for 1099 steps of smaller fragments without spin. Its barriers differed from our DFT code's by a mean 0.004 eV (0.6% of their mean size), and by at most 0.03."], "outcome": "The top is a saddle that was converged on DFT's forces, with a negative curvature along its mode. DFT relaxations from its two sides gave the structures before and after it. Those could stop at 0.05 eV/Å, so either may be a shelf and no true minimum.", "top_above_the_reactants_eV": {"rev-vdW-DF2": 0.11, "r²SCAN+rVV10": 0.07, "optB88-vdW": 0.11, "RPBE": 0.14, "range": "0.07 eV, 65% of their mean size (0.04 eV without RPBE)"}, "reaction_energy_eV": {"rev-vdW-DF2": -1.5, "r²SCAN+rVV10": -1.74, "optB88-vdW": -1.62, "RPBE": -1.34, "range": "0.40 eV, 26% of their mean size (0.24 eV without RPBE)", "signs": "agree"}, "rates": {"about": "By transition-state theory, at kT/h over the highest in free energy of the top and the two sides, with no tunnelling, diffusion or count of equivalent paths. Where two fragments meet, a constant is per site, and is to be multiplied by both coverages. The adsorbate's atoms vibrate harmonically on a rigid slab, with imaginary modes and those under 50 cm⁻¹ raised to that, which understates the entropy of what is loosely bound.", "°C": [200, 300, 400], "forward": {"rev-vdW-DF2_zero_point_change_to_the_top_eV": -0.12, "rev-vdW-DF2_prefactor_over_the_top_at_300_°C_per_s": "1.5e+12", "log10_rate_constant_per_s": {"rev-vdW-DF2": [12.3, 12.3, 12.3], "r²SCAN+rVV10": [12.8, 12.7, 12.6], "optB88-vdW": [12.3, 12.3, 12.3], "RPBE": [12.0, 12.0, 12.1], "range": [0.8, 0.7, 0.5], "range_without_RPBE": [0.5, 0.4, 0.3]}}, "backward": {"rev-vdW-DF2_zero_point_change_to_the_top_eV": 0.01, "rev-vdW-DF2_prefactor_over_the_top_at_300_°C_per_s": "1.9e+13", "log10_rate_constant_per_s": {"rev-vdW-DF2": [-3.9, -0.9, 1.2], "r²SCAN+rVV10": [-6.1, -2.7, -0.3], "optB88-vdW": [-5.2, -1.9, 0.3], "RPBE": [-2.5, 0.3, 2.2], "range": [3.6, 3.0, 2.5], "range_without_RPBE": [2.2, 1.8, 1.5]}}}, "in_rev-vdW-DF2": {"apart": {"Hf(NH3)F3*": "Hf to 4 Hf and 1 N; F to 1 Hf (×3)", "Hf(NH2)F3*": "Hf to 4 Hf and 1 N; F to 1 Hf (×3); N to 1 Hf", "H*": "H to 1 Hf"}, "along_the_path": {"before": {"eV_against_the_top_on_the_structures_mesh": -0.1, "parting_N5–H6_Å": 1.05, "bonded": "Hf to 4 Hf and 1 N; F to 1 Hf (×3)"}, "top": {"eV_against_the_top_on_the_structures_mesh": 0.0, "parting_N5–H6_Å": 1.23, "bonded": "Hf to 4 Hf and 1 N; F to 1 Hf (×3)"}, "after": {"eV_against_the_top_on_the_structures_mesh": -1.94, "parting_N5–H6_Å": 2.88, "bonded": "Hf to 4 Hf and 1 N; F to 1 Hf (×3); H to 1 Hf"}}, "at_the_top": {"bonds_to_the_slab_Å": {"Hf1–N(s)": [2.16], "Hf1–Hf(s)": [3.07, 3.23, 3.23, 3.35], "F2–Hf(s)": [2.27], "F3–Hf(s)": [2.16], "F4–Hf(s)": [2.27]}, "own_bonds_Å": {"Hf1–F2": 2.06, "Hf1–F3": 2.13, "Hf1–F4": 2.06, "Hf1–N5": 2.19, "Hf1–H6": 2.13, "N5–H6": 1.23, "N5–H7": 1.02, "N5–H8": 1.02}, "bader_charge_e": -0.66, "bader_charges_e": {"Hf1": 2.04, "F2": -0.78, "F3": -0.78, "F4": -0.78, "N5": -1.17, "H6": 0.06, "H7": 0.38, "H8": 0.38}, "work_function_eV": {"clean": 2.87, "with_it": 2.65}, "d_band_centre_of_the_bonded_atoms_when_clean_eV": 1.44, "largest_move_of_a_slab_atom_Å": 0.14, "wavenumbers_cm-1": "887i 68 80 87 135 139 156 161 186 239 273 332 351 364 429 437 488 491 803 1248 1425 1559 3372 3472", "structure_Å": "Hf1 0.00 0.00 2.16; F2 1.77 -1.05 2.19; F3 -0.95 -1.91 2.07; F4 -1.90 0.79 2.19; N5 0.67 1.34 3.75; H6 0.93 1.85 2.66; H7 0.07 2.01 4.24; H8 1.57 1.25 4.24; Hf(s) 2.01 -1.19 -0.06; Hf(s) -1.13 -2.25 -0.06; Hf(s) 0.97 1.93 -0.03; Hf(s) -2.16 0.89 -0.06; N(s) -0.09 -0.19 0.01"}}, "run_times": ["a search for a fragment's poses with the learned potential PET-MAD (88 atoms): 712 s on 16 vCPUs (AMD EPYC).", "a search for a step's saddles with the learned potential PET-MAD (88 atoms): 2,036 s on 16 vCPUs (Intel Xeon).", "rev-vdW-DF2 search for a saddle and its ends in our DFT code, with the learned potential PET-MAD choosing the steps (88 atoms): 1,133 s on 16 vCPUs (Intel Xeon).", "rev-vdW-DF2 relaxation of a slab in our DFT code (80 atoms): 41 s on 16 vCPUs (AMD EPYC).", "rev-vdW-DF2 single point on a slab in our DFT code, with a search for lower electronic states, 3 runs (80 to 88 atoms): 50 to 641 s each on 16 vCPUs (AMD EPYC, Intel Xeon).", "r²SCAN+rVV10 single point on a slab in our DFT code, with a search for lower electronic states, 2 runs (80 to 88 atoms): 185 to 375 s each on 16 vCPUs (AMD EPYC, Intel Xeon).", "optB88-vdW single point on a slab in our DFT code, with a search for lower electronic states, 2 runs (80 to 88 atoms): 68 to 69 s each on 16 vCPUs (AMD EPYC).", "RPBE single point on a slab in our DFT code, with a search for lower electronic states, 2 runs (80 to 88 atoms): 60 to 76 s each on 16 vCPUs (AMD EPYC, Intel Xeon).", "searches for saddles and their ends with a learned potential, and not DFT (88 atoms): 14 s on one shared H100.", "rev-vdW-DF2 force constants of an adsorbate by finite differences in our DFT code, 2 runs (88 atoms): 501 to 733 s each on 16 vCPUs (AMD EPYC, Intel Xeon)."]}